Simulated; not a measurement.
{"formula": "GeTe", "space_group": "Pnma", "property": "electric field gradients and quadrupole couplings", "method": {"name": "r²SCAN+rVV10", "program": "dft", "known_error": "In our tests on 74 crystals, 83 quadrupole couplings of various elements lay typically 10% from the measured ones, and within 25% four times in five, though small ones can be far off."}, "notes": ["The gradients are for atoms at rest. Vzz is the tensor's principal value of largest size. A coupling is the size of eQVzz/h, for the isotope's tabulated quadrupole moment Q (Stone, IAEA, INDC(NDS)-0833, 2021).", "Spin–orbit coupling is left out, which can move the gradients at and beside Te. In our tests it moved some heavy elements' by next to nothing, and Bi's in Bi₂Se₃ by over half."], "caution": "The crystal's structure or ground state is in some doubt; see the notes after the results.", "values": {"sites": {"Ge": {"Vzz_1e21_V_per_m2": -5.32, "asymmetry": 0.12, "Vzz_axis": "at 42° to its shortest bond (to Te)", "isotope": "73Ge", "quadrupole_coupling_size_MHz": 25.2, "highest_NQR_line_MHz": 4.2}, "Te": {"Vzz_1e21_V_per_m2": -14.9, "asymmetry": 0.03}}}, "structure": {"cell": {"a": 11.819, "b": 4.141, "c": 4.633}, "sites": [["Ge", "4c", 0.13, 0.25, 0.0944], ["Te", "4c", 0.358, 0.25, 0.9926]], "relaxed_in": "r²SCAN+rVV10", "starting_structure": "a calculated one from the Materials Project"}, "ground_state": {"method": "r²SCAN+rVV10", "program": "dft", "energy_above_hull_meV_per_atom": 57, "magnetic_order": "none"}, "notes_on_the_results": {"notes": ["By Löwdin's projections, Ge's p orbital along the axis of Vzz holds 0.83 electrons, and the two across it 0.70 each on average. These counts move charge from anions to cations, so they compare only between sites with like neighbours, and to about 0.03 electron. So small an imbalance says little about the gradient.", "The remaining notes are on the crystal's structure and ground state.", "Started from a learned potential's guess instead, DFT relaxes the crystal into another form, with space group Pnma and 26.71 Å³ per atom, which is 15 meV per atom lower.", "The crystal lies 57 meV per atom above another structure of this formula, one from Alexandria in space group R-3m.", "Another structure of this formula, one from the Materials Project in space group R3m, lies 32 meV per atom below the crystal.", "In r²SCAN+rVV10, a gap as narrow as this crystal's is often half the real one, or less."]}, "run_times": {"this_property": ["r²SCAN+rVV10 single point with electric field gradients (8 atoms, 168 k-points): 24 s on 4 vCPUs (Intel Xeon).", "r²SCAN+rVV10 single point (8 atoms, 168 k-points): 69 s on 4 vCPUs (Intel Xeon).", "Together these used 6.2 vCPU-minutes."]}}